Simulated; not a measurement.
{"molecule": "InH3(SMe2)", "what": "The cross section and rate for the ionisation of (dimethyl sulfide)trihydridoindium by electrons, with its polarisability, in the gas", "formula": "C2H9InS", "ligands": {"SMe2": "dimethyl sulfide"}, "about": "Each species is calculated as one molecule in vacuum, in its lowest form found. Molecules are chosen to fill series, and some have never been made.", "series": ["The ions of MH3(SMe2), in the gas", "The ions of In(SMe2)X3, in the gas", "The ions of InH3L (L neutral), in the gas"], "method": {"structure": "The lowest form found of the neutral, a singlet, from starts that the learned potential OrbMol-v2 proposed. It was relaxed in ωB97X-D3(BJ), in PySCF.", "cross_section": "The binary-encounter-Bethe (BEB) model of Kim and Rudd (Phys. Rev. A 50, 3954), a formula with no fitted constant, on the binding and kinetic energies of Hartree–Fock orbitals from PySCF 2.15.1. Those are in def2-TZVP. The level with the largest share (99%) of the orbital that ωB97X-D3(BJ)'s ion lacks is moved to ωB97M-V's vertical ionisation energy, as is any that lies above that, and the others keep Hartree–Fock's energies, which are often too deep. The rates depend strongly on those levels, so they're rougher than the peak. It's the total over all the ions that a collision gives, but leaves out excitation followed by autoionisation. Orbitals of like energies are listed together. Atoms beyond Ne have that basis uncontracted, and SBKJC core potentials, after Huo and Kim (Chem. Phys. Lett. 319, 576). Ionisation from those cores is left out.", "on_G₀W₀'s_levels": "The same sum, on ωB97X-D3(BJ)'s orbitals in that basis, with their binding energies from PySCF's G₀W₀ (density-fitted, by analytic continuation), and with no level moved. Each estimates a band of the photoelectron spectrum, without spin–orbit coupling, though beyond about 20 eV a real band often breaks up into satellites. Levels that DFT puts deeper than 40 eV only keep DFT's energies, and are marked so. A level's make-up is Löwdin's, in the free atoms' orbitals.", "dipole_and_polarisability": "ωB97M-V without its VV10 term, in PySCF, with all electrons in x2c-TZVPPall and diffuse functions. The polarisability is the electronic part alone, from the dipole in small static fields."}, "checks_against_measurements": ["On 13 measured peak cross sections of main-group molecules (etchants, CO2 and halides of Si, Ga, Ge and Sn), BEB on Hartree–Fock's levels is off by a mean of 1.54 Å² (20.6%), and it misses the limits that were set beforehand (20% in values, 50% in their differences, and 85% of those with the right sign). Its mean signed error is -9.8%, and its largest is 3.71 Å². Its differences between related molecules are 38% off, and 10 of the 11 that are clearly not zero have the right sign. On those 13, BEB on G₀W₀'s levels is off by 22.7%, and misses the limits too. On 7 more (alcohols, oxides of nitrogen and C2H2), which are too few to judge, the two are off by 12.5% and 20.6%, or 16.1% and 19.5% with a rough value for SiMe4.", "The rates, and the cross sections away from the peak, aren't checked.", "On 240 measured photoelectron bands up to 20 eV, of 50 small closed-shell molecules with no metal (matched in order), G₀W₀ is off by a mean of 0.24 eV (1.6%) and at most 1.0 eV, which passes the limit of 3% that was set beforehand. On 58 measured first bands of closed shells, many with heavy atoms, G₀W₀ is off by a mean of 0.15 eV (1.3%) and at most 0.5 eV, which passes the limit of 3% that was set beforehand. Radicals' aren't checked.", "On 16 measured polarisabilities (of hydrides, halides, three metallocenes and OsO4), ωB97M-V is off by a mean of 0.31 Å³ (3.6%), which passes the limit of 6% that was set beforehand, as do its trends. It had no case like this one, so this counts as unchecked."], "vertical_ionisation_energy_eV": {"ωB97M-V": 9.65, "PBE0-D3(BJ)": 9.31, "r²SCAN-D4": 9.11, "B2GP-PLYP-D3(BJ)": 9.49, "CCSD(T)": 9.61}, "Hartree–Fock_orbitals_[binding_eV,kinetic_eV,electrons]": [[10.3, 18.0, 4, "moved to the ionisation energy"], [10.5, 23.1, 2], [12.8, 24.2, 2], [14.5, 29.2, 2], [14.7, 18.1, 2], [16.1, 27.2, 2], [16.6, 26.1, 2], [17.2, 24.1, 2], [17.6, 21.9, 2], [22.9, 26.3, 2], [26.7, 45.5, 2], [26.9, 118.7, 10], [30.2, 22.4, 2], [96.4, 89.6, 6], [143.6, 59.7, 2], [307.0, 435.9, 4]], "BEB_cross_section_Å²": {"10 eV": 0.134, "12 eV": 1.14, "15 eV": 2.83, "20 eV": 6.03, "30 eV": 10.4, "50 eV": 14.0, "70 eV": 14.6, "100 eV": 14.0, "200 eV": 11.1, "500 eV": 6.52, "1000 eV": 3.98}, "its_peak": {"eV": 70, "Å²": 14.6}, "BEB_rate_coefficient_for_Maxwellian_electrons_m³_per_s": {"kT = 2 eV": {"value": 5.2e-16, "with_the_methods'_highest_and_lowest_ionisation_energies": [5.2e-16, 7e-16]}, "kT = 3 eV": {"value": 3.8e-15, "with_the_methods'_highest_and_lowest_ionisation_energies": [3.8e-15, 4.7e-15]}, "kT = 5 eV": {"value": 2.3e-14, "with_the_methods'_highest_and_lowest_ionisation_energies": [2.3e-14, 2.6e-14]}, "kT = 10 eV": {"value": 1.1e-13, "with_the_methods'_highest_and_lowest_ionisation_energies": [1.1e-13, 1.2e-13]}}, "on_G₀W₀'s_levels": {"G₀W₀_levels_[binding_eV,kinetic_eV,electrons,make-up]": [[9.8, 18.9, 4, "66% H 1s, 29% In 5p"], [10.0, 23.8, 2, "72% S 3p"], [12.2, 25.3, 2, "47% S 3p, 20% C 2p"], [13.8, 29.9, 2, "55% C 2p, 22% H 1s"], [13.9, 19.6, 2, "40% In 5s, 40% H 1s"], [15.2, 27.7, 2, "60% C 2p, 36% H 1s"], [15.6, 26.4, 2, "55% C 2p, 25% H 1s"], [16.1, 24.2, 2, "57% C 2p, 29% H 1s"], [16.3, 21.3, 2, "47% C 2p, 26% H 1s"], [20.5, 28.2, 2, "29% S 3s, 25% H 1s"], [23.4, 118.8, 10, "98% In 4d"], [23.7, 37.0, 2, "51% C 2s, 34% H 1s"], [26.1, 21.8, 2, "38% S 3s, 31% C 2s"], [84.2, 89.9, 6, "100% In 4p", "DFT's"], [127.3, 60.5, 2, "99% In 4s", "DFT's"], [280.9, 435.5, 4, "99% C 1s", "DFT's"]], "BEB_cross_section_Å²": {"10 eV": 0.0644, "12 eV": 1.13, "15 eV": 2.98, "20 eV": 6.54, "30 eV": 11.5, "50 eV": 15.3, "70 eV": 15.9, "100 eV": 15.2, "200 eV": 12.0, "500 eV": 7.04, "1000 eV": 4.29}, "its_peak": {"eV": 68, "Å²": 15.9}, "BEB_rate_coefficient_for_Maxwellian_electrons_m³_per_s": {"kT = 2 eV": 5.4e-16, "kT = 3 eV": 4e-15, "kT = 5 eV": 2.4e-14, "kT = 10 eV": 1.2e-13}, "agreement": "Its first level, at 9.78 eV, is 1% above ωB97M-V's vertical ionisation energy without its spin–orbit shift. Its peak is 9% above that on Hartree–Fock's levels, and its rate at kT = 3 eV is 5% above theirs."}, "in_ωB97M-V": {"dipole_moment_D": 4.21, "mean_polarisability_Å³": 13.6}, "atoms_in_ωB97X-D3(BJ)_Å": "In 0.000 0.000 0.000; H -1.043 -0.436 -1.326; H -0.467 1.341 0.990; H 1.656 -0.499 -0.073; C -0.747 -3.329 0.381; S -0.939 -1.969 1.537; C -2.694 -1.633 1.360; H 0.324 -3.569 0.339; H -1.305 -4.207 0.734; H -1.089 -3.027 -0.619; H -2.916 -0.746 1.969; H -3.282 -2.485 1.729; H -2.935 -1.421 0.309", "run_times": ["ωB97X-D3(BJ) relaxations of a neutral species, with its vibrations, and its single points in four functionals and with spin–orbit coupling, and its ions at that structure, its Hartree–Fock orbitals and its dipole in small fields, in PySCF (13 atoms): 613 s on 4 vCPUs (AMD EPYC).", "ωB97X-D3(BJ) single points of a neutral and its cation, with the neutral's Hartree–Fock orbitals and G0W0 levels, in PySCF (13 atoms): 47 s on 4 vCPUs (AMD EPYC)."]}